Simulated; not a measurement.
{"formula": "Ca2ScAlSe5", "space_group": "Cmc2_1", "property": "orbital make-up of the electronic states", "method": {"name": "r²SCAN, with Löwdin's projections of the states", "program": "our DFT code", "known_error": "In our tests on 61 crystals, our DFT code and VASP agreed within 0.05 eV on a centre and 1 point on a share nine times in ten, but another choice of orbitals often changes a share by 10 to 60% of itself, and typically moves a centre by 0.1 eV, or by 0.3 for an early metal's d and 0.7 for a metal's p."}, "notes": ["Our DFT code projects the states on free atoms' orbitals, made orthogonal by Löwdin's method, and our own script averages over energy, so counts and shares are approximate.", "A shell's centre is the mean energy of the middle 80% of its filled states, over all its element's atoms, and its marks are the means around their 10% and 90% points. Its count includes its share of the bonds, so a formally empty shell has one too.", "Energies are from the valence-band top, and states are counted down to −17 eV. A shell may have gaps between its marks, so its centre is a mean and needn't be a level. Weight in a distant band can pull a mark far out, and the centre too.", "The shares of the highest filled and the lowest empty state are means over any states that are degenerate with them. Those within 0.3 eV can differ, since a flatter band nearby can outweigh that state.", "The rest of the states lies in shells that aren't named, such as most elements' outer s, or in no orbital, as between the atoms. Most metals' empty p shells aren't projected on, so their neighbours' counts and shares take in part of that weight.", "The empty d shell of Ca is projected on for the shares, and not for the counts.", "The d shells of Ca and Sc are wide enough to take in part of the neighbours' states, so their weight in the filled states can be too high.", "These states are calculated without spin–orbit coupling, which would split Se 4p.", "The remaining notes are on the crystal's structure and ground state.", "The gap in r²SCAN is typically 20 to 30% too narrow, by our tests."], "structure": {"cell": {"a": 3.927, "b": 17.604, "c": 12.599}, "sites": [["Ca", "4a", 0, 0.1137, 0], ["Ca", "4a", 0, 0.1291, 0.351], ["Sc", "4a", 0, 0.2094, 0.6434], ["Al", "4a", 0, 0.4393, 0.2423], ["Se", "4a", 0, 0.0474, 0.6325], ["Se", "4a", 0, 0.2888, -0.0012], ["Se", "4a", 0, 0.309, 0.2967], ["Se", "4a", 0, 0.3573, 0.6699], ["Se", "4a", 0, 0.4977, 0.9044]], "relaxed_in": "r²SCAN", "starting_structure": "a calculated one from the Alexandria database"}, "values": {"filled_shells": {"Sc 3d": {"electrons_per_atom": 1.6, "centre_eV": null, "lower_mark_eV": null, "upper_mark_eV": -0.9}, "Al 3p": {"electrons_per_atom": 1.7, "centre_eV": null, "lower_mark_eV": null, "upper_mark_eV": -2.0}, "Se 4p": {"electrons_per_atom": 5.0, "centre_eV": -2.03, "lower_mark_eV": -3.9, "upper_mark_eV": -0.7}}, "shares_within_0.3_eV_of_the_valence_band_top_percent": {"Se 4p": 91, "Sc 3d": 3, "Ca 3d": 3, "Al 3p": 1, "the rest": 2}, "shares_within_0.3_eV_of_the_conduction_band_bottom_percent": {"Sc 3d": 70, "Ca 3d": 16, "Se 4p": 7, "Al 3p": 1, "the rest": 8}, "shares_of_the_highest_filled_state_percent": {"Se 4p": 94, "Sc 3d": 2, "Ca 3d": 1, "the rest": 2}, "shares_of_the_lowest_empty_state_percent": {"Sc 3d": 64, "Ca 3d": 23, "Se 4p": 4, "the rest": 8}}, "ground_state": {"method": "r²SCAN", "program": "our DFT code", "energy_above_hull_meV_per_atom": 34, "magnetic_order": "none"}, "notes_on_the_results": {"notes": ["Part of Sc 3d lies far down, among the s bands, which pull its lower mark down to −8.1 eV, and can pull its centre too, which comes out at −2.18 eV, so neither is given as a value.", "Part of Al 3p lies far down, among the s bands, which pull its lower mark down to −12.7 eV, and can pull its centre too, which comes out at −6.15 eV, so neither is given as a value."]}, "run_times": {"this_property": ["Our DFT code, r²SCAN single point with density of states, 2 runs (18 atoms, 147 k-points, 1,125-point k-mesh for the density of states): 2.5 to 2.7 min each on 16 vCPUs (AMD EPYC).", "Of these, the runs added for the analysis of the shells (methods run: r²SCAN) used 43 vCPU-minutes.", "Of these, the runs added for the analysis of the band edges (methods run: r²SCAN) used 40 vCPU-minutes.", "A calculation may also rest on runs that weren't added for it."]}}